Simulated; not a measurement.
{"formula": "Y7Fe4C9", "space_group": "C2/m", "property": "Bader charges", "method": {"name": "r²SCAN, with Bader's analysis of the density", "program": "our DFT code", "known_error": "In our tests on over 100 crystals, our DFT code's and VASP's mean charges of an element differed by 0.01 e in the median, and by about 0.3 e at most, in perchlorates, where our DFT code's match a calculation with all the electrons."}, "notes": ["Sites are numbered by element in the order of the structure's list, and are given only where an element's atoms differ by 0.05 e or more.", "A Bader charge is not an oxidation state: in a salt it's usually smaller, and in an alloy it also counts how the atoms share the space.", "Our own script averages the atoms' charges, and gives any maximum of the density on a bond between two like atoms of a non-metal or metalloid to those atoms.", "Electrons between the atoms, as in an electride, count as an atom's unless the density has a maximum there.", "The remaining notes are on the crystal's structure and ground state.", "r²SCAN puts the magnetic metals Cr, Fe and Co too low in energy beside many of their compounds, so one that has been made can seem unstable, most of all where that element is among its competing phases.", "r²SCAN can give a metal moments that are too large, or that the real one lacks, and can choose the wrong order."], "values": {"mean_charges_e": {"Y": 1.73, "Fe": 0.12, "C": -1.4}, "charges_of_unlike_sites_e": {"Y1": 1.75, "Y2": 1.65, "Y3": 1.67, "Y4": 1.87, "C1": -1.56, "C2": -1.09, "C3": -1.08, "C4": -1.63, "C5": -1.71}, "mean_basin_volumes_Å3": {"Y": 15.4, "Fe": 15.8, "C": 14.1}}, "structure": {"cell": {"a": 11.254, "b": 5.044, "c": 11.212, "beta": 110.47}, "sites": [["Y", "2a", 0, 0, 0], ["Y", "4i", 0.1418, 0, 0.6267], ["Y", "4i", 0.1441, 0, 0.3156], ["Y", "4i", 0.3795, 0, 0.1569], ["Fe", "4i", 0.3606, 0, 0.8606], ["Fe", "4i", 0.4353, 0, 0.5683], ["C", "2b", 0, 0.5, 0], ["C", "4i", 0.0783, 0, 0.8221], ["C", "4i", 0.2042, 0, 0.8645], ["C", "4i", 0.3806, 0, 0.7077], ["C", "4i", 0.388, 0, 0.3863]], "relaxed_in": "r²SCAN", "starting_structure": "a guess, made by putting other elements into a known structure and scaling its cell"}, "ground_state": {"method": "r²SCAN", "program": "our DFT code", "energy_above_hull_meV_per_atom": 15, "magnetic_order": "antiferromagnetic"}, "run_times": {"this_property": ["Our DFT code, r²SCAN single point with Bader charges (20 atoms, 300 k-points, spin-polarised): 2.5 min on 16 vCPUs (AMD EPYC)."]}}